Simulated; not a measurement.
{"formula": "La4Bi2N", "space_group": "P2_1/m", "property": "orbital make-up of the electronic states", "method": {"name": "r²SCAN+rVV10, with Löwdin's projections of the states", "program": "our DFT code", "known_error": "In our tests on 61 crystals, our DFT code and VASP agreed within 0.05 eV on a centre and 1 point on a share nine times in ten, but another choice of orbitals often changes a share by 10 to 60% of itself, and typically moves a centre by 0.1 eV, or by 0.3 for an early metal's d and 0.7 for a metal's p."}, "notes": ["Our DFT code projects the states on free atoms' orbitals, made orthogonal by Löwdin's method, and our own script averages over energy, so counts and shares are approximate.", "A shell's centre is the mean energy of the middle 80% of its filled states, over all its element's atoms, and its marks are the means around their 10% and 90% points. Its count includes its share of the bonds, so a formally empty shell has one too.", "What a shell has below the lowest energy that is counted, as in the 2s bands of N, O and F, is left out, so its count can be short.", "Energies are from the Fermi level, and states are counted down to −12 eV, or −17 for Bi 6s. A shell may have gaps between its marks, so its centre is a mean and needn't be a level. Weight in a distant band can pull a mark far out, and the centre too.", "Densities of states are of both spins, and are converged to about 5%, except beside narrow peaks and in dips. Those at the Fermi level are averaged over about 0.1 eV, so beside a steep edge they take in its tail.", "The rest of the states lies in shells that aren't named, such as most elements' outer s, or in no orbital, as between the atoms. Most metals' empty p shells aren't projected on, so their neighbours' counts and shares take in part of that weight.", "The d shell of La is wide enough to take in part of the neighbours' states, so its weight in the filled states and at the Fermi level can be too high.", "The f shell of La is empty in the free atom, so its count is mixed in from other states, and its weight in the filled states and at the Fermi level depends much on the projection.", "These states are calculated without spin–orbit coupling, which would split Bi 6p.", "The remaining notes are on the crystal's structure and ground state.", "r²SCAN+rVV10 can give a metal moments that are too large, or that the real one lacks, and can choose the wrong order."], "structure": {"cell": {"a": 7.075, "b": 6.864, "c": 9.576, "beta": 108.48}, "sites": [["La", "2e", 0.0822, 0.25, 0.3471], ["La", "2e", 0.1631, 0.25, 0.9561], ["La", "4f", 0.4858, 0.0123, 0.7152], ["Bi", "2e", 0.7144, 0.25, 0.0402], ["Bi", "2e", 0.8213, 0.25, 0.5872], ["N", "2e", 0.302, 0.25, 0.2095]], "relaxed_in": "r²SCAN+rVV10", "starting_structure": "a calculated one from the Alexandria database"}, "values": {"filled_shells": {"La 5d": {"electrons_per_atom": 1.9, "centre_eV": -2.3, "lower_mark_eV": -5.3, "upper_mark_eV": -0.3}, "La 4f": {"electrons_per_atom": 0.2, "centre_eV": -2.19, "lower_mark_eV": -4.0, "upper_mark_eV": -0.3}, "Bi 6s": {"electrons_per_atom": 1.6, "centre_eV": -10.92, "lower_mark_eV": -11.1, "upper_mark_eV": -10.8}, "Bi 6p": {"electrons_per_atom": 3.7, "centre_eV": -2.46, "lower_mark_eV": -3.4, "upper_mark_eV": -1.7}, "N 2p": {"electrons_per_atom": 3.7, "centre_eV": -3.73, "lower_mark_eV": -4.1, "upper_mark_eV": -2.7}}, "states_at_the_fermi_level_per_eV_per_atom": 0.58, "mean_states_per_eV_per_atom_in_ranges_from_the_fermi_level": {"−1.5 to 0 eV": 0.3, "−0.3 to 0 eV": 0.44, "0 to 0.3 eV": 0.8, "0 to 1.5 eV": 1.11}, "shares_at_the_fermi_level_percent": {"La 5d": 82, "La 4f": 7, "Bi 6p": 3, "N 2p": 1, "the rest": 7}, "states_at_the_fermi_level_per_eV_per_atom_of_its_element": {"La 5d": 0.84, "La 4f": 0.07, "Bi 6s": 0.007, "Bi 6p": 0.062, "N 2p": 0.055}}, "ground_state": {"method": "r²SCAN+rVV10", "program": "our DFT code", "energy_above_hull_meV_per_atom": 73, "magnetic_order": "ferromagnetic", "kind_of_order_is_decided_in_this_method": false}, "notes_on_the_results": {"notes": ["Within 1.5 eV of the Fermi level the density of states, per eV and atom and averaged over about 0.1 eV, is highest (2.23) at the upper end of that range. Unaveraged, it is under 0.002, as in a gap or a very light band, from about −1.28 to −0.93 eV."]}, "run_times": {"this_property": ["Our DFT code, r²SCAN+rVV10 single point with density of states, 2 runs (14 atoms, 800-point k-mesh for the density of states, spin-polarised): 3.5 min (120 k-points) and 6.6 min (384 k-points) on 16 vCPUs (AMD EPYC)."]}}